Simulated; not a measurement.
{"formula": "La6Co2Ge", "space_group": "Immm", "property": "magnetic ground state among collinear orders", "method": {"name": "r²SCAN", "program": "dft", "known_error": "On metals of V to Ni other than oxides and halides in our tests, it told rightly whether a magnet has a net moment or is an antiferromagnet in 82 of 96, made strong magnets' net moments 14% too large on average, and gave moments to 13 of 22 that have no magnetic order. Its competing phases and elements may have used any of our builds. Put on one zero, their energies agreed within 0.13 meV per atom in nine of ten, but about one magnetic run in fifty ended in another state."}, "notes": ["r²SCAN puts the magnetic metals Cr, Fe and Co too low in energy beside many of their compounds, so one that has been made can seem unstable, most of all where that element is among its competing phases."], "values": {"magnetic_order": "none", "kind_of_order_is_decided_in_this_method": true, "net_moment_μB_per_formula_unit": 0.0}, "structure": {"cell": {"a": 9.193, "b": 10.341, "c": 10.563}, "sites": [["La", "8l", 0, 0.3022, 0.2211], ["La", "8m", 0.1873, 0, 0.1619], ["La", "8n", 0.3006, 0.3333, 0], ["Co", "4g", 0, 0.2311, 0], ["Co", "4i", 0, 0, 0.344], ["Ge", "2b", 0, 0.5, 0.5], ["Ge", "2d", 0.5, 0, 0.5]], "relaxed_in": "r²SCAN", "starting_structure": "a calculated one from the Alexandria database"}, "ground_state": {"method": "r²SCAN", "program": "dft", "energy_above_hull_meV_per_atom": 76}, "notes_on_the_results": {"notes": ["No lower state came from starting with parallel or opposed spins."]}}